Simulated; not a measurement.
{"formula": "Pb2InBr5", "space_group": "P2_1/c", "property": "orbital make-up of the electronic states", "method": {"name": "r²SCAN+rVV10, with Löwdin's projections of the states", "program": "our DFT code", "known_error": "In our tests on 61 crystals, our DFT code and VASP agreed within 0.05 eV on a centre and 1 point on a share nine times in ten, but another choice of orbitals often changes a share by 10 to 60% of itself, and typically moves a centre by 0.1 eV, or by 0.3 for an early metal's d and 0.7 for a metal's p."}, "notes": ["Our DFT code projects the states on free atoms' orbitals, made orthogonal by Löwdin's method, and our own script averages over energy, so counts and shares are approximate.", "A shell's centre is the mean energy of the middle 80% of its filled states, over all its element's atoms, and its marks are the means around their 10% and 90% points. Its count includes its share of the bonds, so a formally empty shell has one too.", "Energies are from the valence-band top, and states are counted down to −17 eV. A shell may have gaps between its marks, so its centre is a mean and needn't be a level. Weight in a distant band can pull a mark far out, and the centre too.", "The shares of the highest filled and the lowest empty state are means over any states that are degenerate with them. Those within 0.3 eV can differ, since a flatter band nearby can outweigh that state.", "The rest of the states lies in shells that aren't named, such as most elements' outer s, or in no orbital, as between the atoms.", "These states are calculated without spin–orbit coupling, which would split Br 4p, In 5p and Pb 6p.", "The remaining notes are on the crystal's structure and ground state.", "Without spin–orbit coupling, the gap in r²SCAN+rVV10 of a halide of Tl or Pb is typically about 10% too narrow.", "With spin–orbit coupling a gap in r²SCAN+rVV10 is usually too narrow, so it needn't be nearer the real one than the gap without."], "caution": "The crystal's structure or ground state is in some doubt; see the notes after the results.", "values": {"filled_shells": {"Pb 6s": {"electrons_per_atom": 2.0, "centre_eV": -6.94, "lower_mark_eV": -8.0, "upper_mark_eV": -1.4}, "Pb 6p": {"electrons_per_atom": 1.4, "centre_eV": null, "lower_mark_eV": null, "upper_mark_eV": -1.8}, "In 5s": {"electrons_per_atom": 1.9, "centre_eV": -2.14, "lower_mark_eV": -4.2, "upper_mark_eV": -0.2}, "In 5p": {"electrons_per_atom": 0.8, "centre_eV": null, "lower_mark_eV": null, "upper_mark_eV": -1.5}, "Br 4p": {"electrons_per_atom": 5.4, "centre_eV": -2.1, "lower_mark_eV": -3.8, "upper_mark_eV": -0.9}}, "shares_within_0.3_eV_of_the_valence_band_top_percent": {"Br 4p": 52, "In 5s": 41, "Pb 6p": 2, "Pb 6s": 2, "In 5p": 1, "the rest": 1}, "shares_within_0.3_eV_of_the_conduction_band_bottom_percent": {"Pb 6p": 56, "In 5p": 23, "Br 4p": 8, "In 5s": 1, "the rest": 12}, "shares_of_the_highest_filled_state_percent": {"Br 4p": 56, "In 5s": 36, "Pb 6s": 6, "Pb 6p": 1, "the rest": 1}, "shares_of_the_lowest_empty_state_percent": {"Pb 6p": 42, "In 5p": 40, "Br 4p": 7, "In 5s": 2, "the rest": 10}}, "structure": {"cell": {"a": 9.242, "b": 8.26, "c": 12.989, "beta": 90.34}, "sites": [["Pb", "4e", 0.0086, 0.014, 0.1776], ["Pb", "4e", 0.2549, 0.0742, 0.4933], ["In", "4e", 0.4898, 0.5389, 0.3308], ["Br", "4e", 0.0435, 0.6662, 0.0961], ["Br", "4e", 0.225, 0.0365, 0.9986], ["Br", "4e", 0.2298, 0.6556, 0.8124], ["Br", "4e", 0.2342, 0.187, 0.7233], ["Br", "4e", 0.4567, 0.6764, 0.0877]], "relaxed_in": "r²SCAN+rVV10", "starting_structure": "a calculated one from the Materials Cloud three-dimensional crystals database, as copied in the data set Massive Atomic Diversity"}, "ground_state": {"method": "r²SCAN+rVV10", "program": "our DFT code", "energy_above_hull_meV_per_atom": 0, "magnetic_order": "none"}, "notes_on_the_results": {"notes": ["Part of Pb 6p lies far down, among the s bands, which pull its lower mark down to −14.4 eV, and can pull its centre too, which comes out at −4.17 eV, so neither is given as a value.", "Part of In 5p lies far down, among the s bands, which pull its lower mark down to −14.5 eV, and can pull its centre too, which comes out at −4.57 eV, so neither is given as a value.", "The remaining notes are on the crystal's structure and ground state.", "An estimate puts this formula's other structure higher. It rests on a stored DFT result in our DFT code's r²SCAN, shifted by a fit to the scale of our DFT code's r²SCAN+rVV10. Only the shift depends on a structure that a learned potential relaxed.", "The ground state's band edges weren't searched for again with spin–orbit coupling, so its gap with that may be too wide."]}, "run_times": {"this_property": ["Our DFT code, r²SCAN+rVV10 single point with density of states (32 atoms, 3×3×3 k-mesh, 210-point k-mesh for the density of states): 1.9 min on 16 vCPUs (AMD EPYC)."]}}